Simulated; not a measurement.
{"formula": "Sr2CaP2", "space_group": "Cmc2_1", "property": "Seebeck coefficient against doping and temperature", "of": {"carriers": "electrons"}, "method": {"name": "Boltzmann equation at a constant relaxation time, on r²SCAN's bands with spin–orbit coupling and without rVV10", "program": "The DFT code and BoltzTraP2 26.3.1", "known_error": "In our only tests with gaps over 1 eV in r²SCAN, on three oxides and TiCoSb, whose gaps reach 2.2 eV, it fell short of all 14 measured coefficients, typically by a third. Our checks add no k-points between the lines that a note describes, so a value can occasionally be off by several times what they show, above all where many bands cross near an edge, as in a supercell."}, "notes": ["Each mass is that of one parabolic band with as many electrons and the same conductivity or Seebeck coefficient.", "The values without an axis are for grains of all orientations side by side.", "While one sign of carrier conducts, the coefficient depends on how the relaxation time changes with energy, and not on its length. The second set of values has scattering in proportion to the density of states, which in doped crystals missed measurements by more, nearly always falling short, and sometimes had the wrong sign.", "Doping only moves the Fermi level in the static crystal's bands, which is crude at 10²¹ per cm³. Phonon drag and polarons are left out, and whether the crystal can be so doped or so heated isn't calculated.", "The remaining notes are on the crystal's structure and ground state.", "The gap in r²SCAN+rVV10 is typically 20 to 30% too narrow, by our tests."], "caution": "Some of these results are doubtful; see the notes after them.", "values": {"net_doping_per_cm3": [1e+18, 1e+19, 1e+20, 1e+21], "seebeck_coefficient_microvolt_per_K": {"300 K": [-408, -218, -74, -45], "600 K": [-511, -316, -151, -79], "900 K": [-593, -397, -220, -105]}, "seebeck_coefficient_with_scattering_by_density_of_states_microvolt_per_K": {"300 K": [-360, -172, -40, 14], "600 K": [-446, -251, -76, 25], "900 K": [-502, -306, -120, 14]}, "seebeck_coefficient_by_axis_microvolt_per_K": {"a": {"300 K": [-408, -217, -74, -40], "600 K": [-509, -314, -146, -72], "900 K": [-586, -390, -212, -97]}, "b": {"300 K": [-411, -220, -75, -22], "600 K": [-508, -313, -142, -43], "900 K": [-576, -380, -198, -69]}, "c": {"300 K": [-408, -217, -75, -64], "600 K": [-521, -327, -170, -107], "900 K": [-623, -427, -254, -133]}}, "conductivity_over_relaxation_time_1e18_per_ohm_m_s": {"300 K": [0.06, 0.59, 5.3, 32], "600 K": [0.054, 0.54, 4.9, 29], "900 K": [0.045, 0.44, 4.1, 26]}, "conductivity_over_relaxation_time_by_axis_1e18_per_ohm_m_s": {"a": {"300 K": [0.11, 1.1, 9.6, 51], "600 K": [0.097, 0.96, 8.6, 47], "900 K": [0.079, 0.78, 7.1, 42]}, "b": {"300 K": [0.034, 0.34, 3.1, 15], "600 K": [0.031, 0.31, 2.8, 13], "900 K": [0.025, 0.24, 2.2, 11]}, "c": {"300 K": [0.037, 0.37, 3.3, 30], "600 K": [0.034, 0.34, 3.2, 28], "900 K": [0.031, 0.31, 3.0, 26]}}, "undoped_seebeck_coefficient_microvolt_per_K": {"900 K": -464}, "undoped_seebeck_coefficient_with_scattering_by_density_of_states_microvolt_per_K": {"900 K": -832}, "undoped_seebeck_coefficient_by_axis_microvolt_per_K": {"a": {"900 K": -360}, "b": {"900 K": -747}, "c": {"900 K": -557}}, "undoped_conductivity_over_relaxation_time_1e18_per_ohm_m_s": {"900 K": 0.00013}, "undoped_conductivity_over_relaxation_time_by_axis_1e18_per_ohm_m_s": {"a": {"900 K": 0.00024}, "b": {"900 K": 6e-05}, "c": {"900 K": 8.6e-05}}, "undoped_carriers_of_each_sign_per_cm3": {"900 K": 2100000000000000.0}, "fermi_level_above_the_conduction_band_bottom_eV": {"300 K": [-0.06, 0.01, 0.14, 0.38], "600 K": [-0.18, -0.05, 0.11, 0.35], "900 K": [-0.33, -0.15, 0.05, 0.32]}, "conductivity_mass_in_electron_masses": {"300 K": [0.47, 0.48, 0.53, 0.89], "600 K": [0.52, 0.53, 0.58, 0.96], "900 K": [0.63, 0.63, 0.69, 1.1]}, "seebeck_mass_in_electron_masses": {"300 K": [0.52, 0.52, 0.55, 1.5], "600 K": [0.57, 0.58, 0.66, 1.4], "900 K": [0.72, 0.73, 0.82, 1.3]}, "highest_power_factor_over_relaxation_time_1e10_W_per_m_K2_s": {"300 K": 6.4, "600 K": 18, "900 K": 29}, "doping_at_that_power_factor_per_cm3": {"300 K": 1e+21, "600 K": 8e+20, "900 K": 7e+20}, "seebeck_coefficient_at_that_power_factor_microvolt_per_K": {"300 K": -45, "600 K": -85, "900 K": -119}, "with_a_coefficient_of_at_least_100_microvolt_per_K": {"highest_power_factor_over_relaxation_time_1e10_W_per_m_K2_s": {"300 K": 3.3, "600 K": 17}, "doping_at_that_power_factor_per_cm3": {"300 K": 3e+19, "600 K": 4e+20}, "seebeck_coefficient_at_that_power_factor_microvolt_per_K": {"300 K": -130, "600 K": -100}}, "gap_of_these_bands_eV": 1.73}, "structure": {"cell": {"a": 4.49, "b": 17.116, "c": 7.728}, "sites": [["Sr", "4a", 0, 0.0436, 0], ["Sr", "4a", 0, 0.2034, 0.3419], ["Ca", "4a", 0, 0.4033, 0.1477], ["P", "4a", 0, 0.1792, 0.7453], ["P", "4a", 0, 0.4407, 0.7902]], "relaxed_in": "r²SCAN+rVV10", "starting_structure": "a calculated one, made by putting other elements into a structure from the Materials Project or the Crystallography Open Database and relaxing it with the learned potential PET-OMat"}, "ground_state": {"method": "r²SCAN+rVV10", "program": "dft", "energy_above_hull_meV_per_atom": 23, "magnetic_order": "none"}, "notes_on_the_results": {"notes": ["The bands have a gap of 1.73 eV, against a gap of 1.73 eV without spin–orbit coupling.", "Within 0.3 eV of their bottom, the conduction bands have minima at the zone-boundary point k = (0, 1, 0) (one valley) and at a point near k = (0.44, 0.99, 0) (2 valleys, 0.27 eV higher). Here k is in the reciprocal axes of the conventional cell. Valleys with a barrier of under 15 meV between them count as one. Where two bands cross, the interpolation can make the crossing look like a valley.", "The sums count the calculated bands' states within 1.2 eV of the band edges, with BoltzTraP2's limit on the Fermi function's argument (fd._FD_XMAX) set to 60. For the second set, our script finds the mean squared velocity at each energy in bins of 0.005 meV, on up to eight randomly shifted k-meshes.", "BoltzTraP2 interpolated the bands from 250 k-points that symmetry leaves distinct, and misses further points near the edges by about 2 meV. The crystal's lattice planes lie up to 8.6 Å apart, so each k-point near a band edge was put on a line of 16 across the zone, at right angles to those planes. As a check, the sums were repeated with lines of half as many, and with a Fourier series that is smoother from one line to the next, each time with other random shifts. That changes the given tables of Seebeck coefficients and conductivities by 1% or less, with a coefficient's size taken as at least 86 μV/K and at most 500.", "The undoped values hang on the gap, and the coefficient above all on the assumption that electrons and holes have the same relaxation time. At 900 K they hold only for a perfect crystal, since a real one's defects can outnumber so few carriers. At 300 and 600 K so few carriers cross the gap that they aren't given.", "The highest power factor is sought among the dopings of 10¹⁷ to 10²¹ per cm³ that give the coefficient the carriers' own sign, and leave the Fermi level within 0.5 eV of the gap. At 300 K it is still rising at one of those limits. At 300 and 600 K its coefficient is under 100 μV/K in size, so the carriers' own conduction of heat would leave a poor thermoelectric."]}, "run_times": {"this_property": ["r²SCAN single point, 2 runs (10 atoms): 10 s (45 k-points) and 18 s (160 k-points) on 4 vCPUs (AMD EPYC).", "r²SCAN single point with band energies, 3 runs (10 atoms, 45 k-points): from 12 s (bands at 14 k-points) to 29 s (bands at 62 k-points) on 4 vCPUs (AMD EPYC), summing to 53 s.", "r²SCAN+SOC single point with band energies, 3 runs (10 atoms, 45 k-points): from 25 s (bands at 28 k-points) to 45 s (bands at 58 k-points) on 16 vCPUs (Intel Xeon), summing to 96 s.", "r²SCAN+SOC single point with band energies (10 atoms, 45 k-points, bands at 161 k-points): 65 s on 16 vCPUs (Intel Xeon).", "BoltzTraP2, band interpolation and Boltzmann transport, 3 runs (10 atoms, 28 bands): from 45 s to 53 s (both of those: 250 irreducible k-points) on 4 vCPUs (AMD EPYC), summing to 2.5 min.", "BoltzTraP2, band interpolation and search for valleys (10 atoms, 28 bands, 95 irreducible k-points): 3 s on 4 vCPUs (AMD EPYC).", "Together these used 58 vCPU-minutes."]}}